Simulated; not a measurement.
{"formula": "Y2MnAlC", "space_group": "P4/mmm", "property": "Bader charges", "method": {"name": "r²SCAN, with Bader's analysis of the density", "program": "our DFT code", "known_error": "In our tests on over 100 crystals, our DFT code's and VASP's mean charges of an element differed by 0.01 e in the median, and by about 0.3 e at most, in perchlorates, where our DFT code's match a calculation with all the electrons."}, "notes": ["A Bader charge is not an oxidation state: in a salt it's usually smaller, and in an alloy it also counts how the atoms share the space.", "Our own script averages the atoms' charges, and gives any maximum of the density on a bond between two like atoms of a non-metal or metalloid to those atoms.", "Electrons between the atoms, as in an electride, count as an atom's unless the density has a maximum there.", "The remaining notes are on the crystal's structure and ground state.", "r²SCAN can give a metal moments that are too large, or that the real one lacks, and can choose the wrong order."], "values": {"mean_charges_e": {"Y": 1.59, "Mn": 0.31, "Al": -1.49, "C": -2.02}, "mean_basin_volumes_Å3": {"Y": 16.1, "Mn": 17.2, "Al": 32.0, "C": 15.6}}, "structure": {"cell": {"a": 4.949, "c": 3.959}, "sites": [["Y", "2e", 0, 0.5, 0.5], ["Mn", "1a", 0, 0, 0], ["Al", "1c", 0.5, 0.5, 0], ["C", "1b", 0, 0, 0.5]], "relaxed_in": "r²SCAN", "starting_structure": "a calculated one from the Open Quantum Materials Database"}, "ground_state": {"method": "r²SCAN", "program": "our DFT code", "energy_above_hull_meV_per_atom": 13, "magnetic_order": "antiferromagnetic"}, "run_times": {"this_property": ["Our DFT code, r²SCAN single point with Bader charges (10 atoms, 490 k-points, spin-polarised): 12 s on 16 vCPUs (AMD EPYC)."]}}